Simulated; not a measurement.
{"formula": "Ti4Pd5Zn", "space_group": "P4/mmm", "property": "electric field gradients and quadrupole couplings", "method": {"name": "r²SCAN", "program": "our DFT code", "known_error": "In our tests on 74 crystals, none a known magnet or with a U, 83 quadrupole couplings lay typically 10% from the measured ones, but small ones can be far off, and in four salts with nearly degenerate d orbitals Fe's Mössbauer splittings were mostly 1.6 to 3 times too large."}, "notes": ["The gradients are for atoms at rest. Vzz is the tensor's principal value of largest size. A coupling is the size of eQVzz/h, for the isotope's tabulated quadrupole moment Q (Stone, IAEA, INDC(NDS)-0833, 2021). A site's number counts its element's sites in the structure's order.", "The gradients are those of the magnetic state, whose order, uneven filling of the orbitals or slight distortion can give a site a gradient or an asymmetry that the structure's symmetry forbids. Where it makes a site's atoms differ, the largest is given. An NQR line leaves out the hyperfine field of that order, which would split it.", "The remaining notes are on the crystal's structure and ground state.", "r²SCAN can give a metal moments that are too large, or that the real one lacks, and can choose the wrong order."], "caution": "Some of these results are doubtful; see the notes after them.", "structure": {"cell": {"a": 2.838, "c": 18.8}, "sites": [["Ti", "2g", 0, 0, 0.1023], ["Ti", "2g", 0, 0, 0.3071], ["Pd", "1c", 0.5, 0.5, 0], ["Pd", "2h", 0.5, 0.5, 0.2045], ["Pd", "2h", 0.5, 0.5, 0.4076], ["Zn", "1b", 0, 0, 0.5]], "relaxed_in": "r²SCAN", "starting_structure": "a calculated one from the Alexandria database"}, "values": {"sites": {"Ti1": {"Vzz_1e21_V_per_m2": 0.48, "asymmetry": 0.0, "isotope": "49Ti", "quadrupole_coupling_size_MHz": 2.87, "highest_NQR_line_MHz": 0.616}, "Ti2": {"Vzz_1e21_V_per_m2": 0.14, "asymmetry": 0.0, "isotope": "49Ti", "quadrupole_coupling_size_MHz": 0.828, "highest_NQR_line_MHz": 0.177}, "Pd1": {"Vzz_1e21_V_per_m2": null}, "Pd2": {"Vzz_1e21_V_per_m2": -0.87, "asymmetry": 0.0, "isotope": "105Pd", "quadrupole_coupling_size_MHz": 13.9, "highest_NQR_line_MHz": 4.16}, "Pd3": {"Vzz_1e21_V_per_m2": 1.02, "asymmetry": 0.0, "isotope": "105Pd", "quadrupole_coupling_size_MHz": 16.2, "highest_NQR_line_MHz": 4.86}, "Zn": {"Vzz_1e21_V_per_m2": -0.8, "asymmetry": 0.0, "Vzz_axis": "along c", "isotope": "67Zn", "quadrupole_coupling_size_MHz": 2.37, "highest_NQR_line_MHz": 0.712}}}, "ground_state": {"method": "r²SCAN", "program": "our DFT code", "energy_above_hull_meV_per_atom": 27, "magnetic_order": "antiferromagnetic", "kind_of_order_is_decided_in_this_method": false}, "notes_on_the_results": {"notes": ["In 10²¹ V/m², Vzz comes out as +0.23 (asymmetry 0.00) at Pd1. That isn't given as a value, since it changes much with the k-points.", "The gradient at Pd2 and Pd3 is what is left of large parts that cancel. In our repeats of gradients over 0.3 × 10²¹ V/m² that passed our other checks, our DFT code's and VASP's sizes differed by over a quarter at 3 of 36 sites of Pd and 12 of 55 of Pt.", "At Ti1, Ti2, Pd2 and Pd3, a coarser mesh of k-points may change the gradient by up to a quarter, or by 0.04 × 10²¹ V/m² where it is small.", "The remaining notes are on the crystal's structure and ground state.", "The magnetic order is undecided, since the lowest states are too close to rank with confidence."]}, "run_times": {"this_property": ["Our DFT code, r²SCAN single point with electric field gradients, 2 runs (10 atoms, spin-polarised): 97 s (1,296 k-points) and 2.0 min (2,400 k-points) on 16 vCPUs (AMD EPYC)."]}}